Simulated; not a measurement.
{"formula": "AlVF5", "space_group": "Immm", "property": "phonon spectrum", "method": {"name": "harmonic phonons by finite displacements in r²SCAN+U", "program": "Our DFT code for the forces and phonopy 4.13 for the interpolation, with our own scripts for the force constants and sums", "known_error": "In our tests of r²SCAN, 11 of 136 crystals with a measured structure had an imaginary mode, and in 7 crystals whose lowest mode was at 20i to 73i cm⁻¹, VASP's lay within 9 cm⁻¹ of it."}, "notes": ["The force constants are from frozen waves at 12 distinct wavevectors, on a superlattice that is at least 14 Å across.", "The LO–TO splitting is from Born charges and ε∞ found by perturbation theory in our DFT code with PBEsol+U, on the crystal as relaxed in PBEsol+U, with a U of 2.4 eV on V, so the longitudinal modes and the highest frequency are less sure than the rest.", "The optical frequencies at Γ are without the shift of the longitudinal modes.", "The zone's boundary is listed only where a wave doubles the cell.", "The dispersion's lines are in the reciprocal axes of the conventional cell, and run from Γ up to the wave that doubles the primitive cell. A point with * is interpolated, which is least sure for the lowest branches, and can make a real mode imaginary. At ζ = 0 the longitudinal modes have their shift for that direction.", "A negative frequency is an imaginary one.", "Wavevectors q are in the reciprocal axes of the conventional cell.", "The remaining notes are on the crystal's structure and ground state.", "In our tests on five chlorides and bromides, the gap in r²SCAN with a U was up to 1.5 eV too narrow. We have tested no fluoride, whose gap may be several eV too narrow.", "r²SCAN+U can choose the wrong magnetic order, or give one to a crystal that really has none."], "caution": "Some of these results are doubtful; see the notes after them.", "structure": {"cell": {"a": 3.542, "b": 6.204, "c": 7.599}, "sites": [["Al", "2a", 0, 0, 0], ["V", "2c", 0.5, 0.5, 0], ["F", "2b", 0, 0.5, 0.5], ["F", "4g", 0, 0.2962, 0], ["F", "4i", 0, 0, 0.2329]], "relaxed_in": "r²SCAN+U (U = 1 eV on V)", "starting_structure": "a calculated one from the Alexandria database"}, "values": {"has_imaginary_modes": true, "most_imaginary_frequency_cm-1": -53, "most_imaginary_at": "q = (1/2, 1/2, 0)", "highest_frequency_cm-1": 808, "optical_frequencies_at_gamma_cm-1": [37, 176, 190, 214, 218, 242, 277, 304, 307, 314, 367, 409, 451, 466, 517, 616, 659, 738], "highest_longitudinal_frequency_at_gamma_cm-1": 808, "frequencies_at_zone_boundary_cm-1": {"q = (1/2, 1/2, 0)": [-53, 105, 142, 150, 155, 187, 220, 245, 256, 293, 308, 344, 384, 400, 406, 446, 548, 560, 624, 656, 703], "q = (1/2, 0, 1/2)": [39, 87, 128, 142, 189, 207, 233, 263, 278, 301, 345, 347, 347, 359, 386, 467, 515, 533, 624, 690, 710], "q = (0, 0, 1)": [88, 99, 121, 123, 141, 191, 207, 210, 231, 269, 274, 276, 314, 372, 428, 507, 515, 520, 633, 668, 738], "q = (0, 1/2, 1/2)": [108, 111, 131, 144, 188, 192, 216, 225, 234, 251, 253, 336, 339, 360, 397, 430, 436, 587, 628, 738, 742]}, "dispersion_cm-1": {"(ζ, 0, 0)": {"ζ = 0": [0, 0, 0, 38, 190, 190, 214, 218, 242, 277, 304, 307, 314, 409, 451, 466, 472, 517, 616, 659, 808], "ζ = 1/4*": [57, 72, 95, 129, 150, 173, 212, 234, 282, 306, 314, 336, 347, 384, 443, 466, 489, 514, 600, 657, 782], "ζ = 1/2": [-48, 93, 106, 140, 156, 209, 220, 251, 287, 299, 342, 343, 347, 359, 447, 469, 515, 546, 630, 656, 706], "ζ = 3/4*": [71, 119, 128, 160, 185, 185, 191, 211, 230, 283, 310, 325, 333, 398, 464, 484, 500, 518, 588, 662, 752], "ζ = 1": [88, 99, 121, 123, 141, 191, 207, 210, 231, 269, 274, 276, 314, 372, 428, 507, 515, 520, 633, 668, 738]}, "(0, ζ, 0)": {"ζ = 0": [0, 0, 0, 38, 176, 190, 214, 242, 273, 277, 304, 307, 314, 367, 414, 451, 466, 616, 650, 659, 738], "ζ = 1/4*": [27, 54, 70, 92, 170, 192, 213, 240, 259, 263, 286, 315, 327, 364, 409, 460, 462, 611, 656, 660, 738], "ζ = 1/2": [59, 103, 115, 148, 159, 190, 212, 226, 230, 254, 269, 310, 339, 360, 404, 456, 479, 605, 650, 662, 738], "ζ = 3/4*": [91, 115, 131, 133, 137, 188, 211, 216, 225, 264, 266, 293, 324, 368, 420, 464, 499, 580, 635, 666, 738], "ζ = 1": [88, 99, 121, 123, 141, 191, 207, 210, 231, 269, 274, 276, 314, 372, 428, 507, 515, 520, 633, 668, 738]}, "(0, 0, ζ)": {"ζ = 0": [0, 0, 0, 38, 176, 190, 214, 218, 244, 277, 307, 314, 343, 367, 409, 452, 466, 517, 616, 738, 799], "ζ = 1/4*": [23, 29, 64, 108, 166, 189, 215, 221, 241, 275, 304, 314, 334, 367, 412, 434, 473, 517, 622, 738, 790], "ζ = 1/2": [52, 60, 100, 150, 185, 187, 210, 224, 226, 274, 295, 299, 314, 369, 419, 433, 487, 518, 627, 738, 760], "ζ = 3/4*": [76, 88, 120, 142, 167, 186, 208, 217, 225, 274, 275, 282, 314, 371, 425, 476, 505, 519, 625, 710, 738], "ζ = 1": [88, 99, 121, 123, 141, 191, 207, 210, 231, 269, 274, 276, 314, 372, 428, 507, 515, 520, 633, 668, 738]}}, "density_of_states": {"bin_width_cm-1": 50, "percent_of_modes": [1, 5, 10, 11, 11, 10, 11, 5, 9, 4, 4, 5, 3, 4, 4, 2, 0], "percent_imaginary": 0.5}, "mean_frequency_cm-1": null, "zero_point_energy_meV_per_atom": null, "vibrational_entropy_J_per_K_mol_atoms": null, "isochoric_heat_capacity_J_per_K_mol_atoms": null}, "ground_state": {"method": "r²SCAN+U", "program": "our DFT code", "energy_above_hull_meV_per_atom": 34, "magnetic_order": "ferromagnetic", "kind_of_order_is_decided_in_this_method": false}, "notes_on_the_results": {"notes": ["There are imaginary modes at 2 of the 12 wavevectors that were calculated. The lowest calculated mode is 53i cm⁻¹ at q = (1/2, 1/2, 0). It has 100% of its kinetic energy on F. F moves furthest. So the crystal would distort at 0 K, unless zero-point motion prevents it. Heat can make such a structure stable, which harmonic phonons can't show.", "The sums over the modes don't count as values, since they need every mode to be real. With every imaginary mode, which is 0.6% of all, taken as a real one of the same size, the sums over the zone give a mean frequency of 338 cm⁻¹, a zero-point energy of 62.8 meV per atom, and at 298 K an entropy of 20.6 and a heat capacity of 19.6 J/(K·mol of atoms).", "The forces are those of its calculated ferromagnetic order at 0 K.", "The remaining notes are on the crystal's structure and ground state.", "The magnetic order is undecided, since the lowest states are too close to rank with confidence."]}, "run_times": {"this_property": ["Our DFT code, r²SCAN+U single point, 11 runs (7 atoms, 256 k-points, spin-polarised): 13 to 33 s each on 4 vCPUs (AMD EPYC), summing to 5.1 min.", "Our DFT code, r²SCAN+U single point, 68 runs (spin-polarised): from 9 s (14 atoms, 128 k-points) to 39 s (28 atoms, 64 k-points) on 16 vCPUs (AMD EPYC), summing to 27 min.", "Our DFT code, PBEsol+U single point, 2 runs (7 atoms, spin-polarised): 7 s (144 k-points) and 12 s (540 k-points) on 4 vCPUs (AMD EPYC).", "Our DFT code, PBEsol+U relaxation (7 atoms, 144 k-points, spin-polarised, 5 steps): 10 s on 4 vCPUs (AMD EPYC).", "Our DFT code, PBEsol+U single point with band energies, 2 runs (7 atoms, 540 k-points, spin-polarised): 12 s (bands at 15 k-points) and 18 s (bands at 141 k-points) on 4 vCPUs (AMD EPYC).", "Our DFT code, PBEsol+U DFPT permittivity and Born charges with their ground state (7 atoms, 192 k-points, further k-points of its own for the field's response, spin-polarised): 11 s on 16 vCPUs (AMD EPYC).", "phonopy, phonon spectrum and thermal properties from given force constants (7 atoms): 3 s on 4 vCPUs (AMD EPYC).", "phonopy, phonon density of states from given force constants (7 atoms): 2 s on 4 vCPUs (AMD EPYC).", "phonopy, phonon dispersion from given force constants (7 atoms): 1 s on 4 vCPUs (AMD EPYC).", "Together these used 7.6 vCPU-hours."]}}